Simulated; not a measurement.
{"formula": "Ta2V3Mn", "space_group": "R-3m", "property": "magnetic ground state among collinear orders", "method": {"name": "r²SCAN", "program": "dft", "known_error": "On metals of V to Ni other than oxides and halides in our tests, it told rightly whether a magnet has a net moment or is an antiferromagnet in 82 of 96, made strong magnets' net moments 14% too large on average, and gave moments to 13 of 22 that have no magnetic order. Its competing phases and elements may have used any of our builds. Put on one zero, their energies agreed within 0.13 meV per atom in nine of ten, but about one magnetic run in fifty ended in another state."}, "notes": ["The values leave out spin–orbit coupling."], "structure": {"cell": {"a": 5.017, "c": 11.906}, "sites": [["Ta", "6c", 0, 0, 0.3746], ["V", "9d", 0.5, 0, 0.5], ["Mn", "3a", 0, 0, 0]], "relaxed_in": "r²SCAN", "starting_structure": "a calculated one from the Materials Project"}, "values": {"magnetic_order": "none", "kind_of_order_is_decided_in_this_method": true, "net_moment_μB_per_formula_unit": 0.0}, "ground_state": {"method": "r²SCAN", "program": "dft", "energy_above_hull_meV_per_atom": 0}, "notes_on_the_results": {"notes": ["No lower state came from starting with parallel or opposed spins. The first, coarse run had moments, which died in the relaxation."]}}